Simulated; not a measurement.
{"material": "amorphous Zr₅₂Hf₂₆Y₂₂ oxide", "family": "amorphous high-κ oxides", "design": {"base": "Zr", "second": "Y", "second_percent": 22, "third": "Hf", "third_percent": 26, "fourth": null, "fourth_percent": 0, "nitrogen": 0}, "nominal_atomic_percent": {"Hf": 9.0, "O": 65.4, "Y": 7.61, "Zr": 17.99}, "method": "One cell of this glass, which learned potentials quenched from the melt and DFT then relaxed. One cell's values scatter about the glass's. Springs kept the hot anions from pairing. So fast a quench leaves more disorder than a real glass has, and the composition may really crystallise or unmix. VASP then calculated the cells in r²SCAN+rVV10 at one k-point, without spin. A cell counts as relaxed if no force is over 0.15 eV/Å. A learned potential proposes how the ions follow a strain or a field, and directions in which it slides are pinned. That can leave one cell's modulus a fifth too high. The moduli are Voigt's averages, an upper bound. Neighbours are counted within 1.32 times the cation's usual distance to its three nearest anions, and their means are over the cations. The mean bond length averages each kind of bond's median. The formation energy is from the elements' crystals and molecules, whose runs had their own cutoff and k-meshes, with no correction. The electrons' responses are plain r²SCAN's. The spectrum is of independent electrons on a finer mesh, with the empty bands raised by HSE06's shift. Tauc's line is fitted where α is 30,000 to 200,000 per cm, and no gap is given where it ends well below the cells' lowest transitions. The index is at 633 nm, from ε∞ in a finite field, with that spectrum's dispersion.", "check_against_measurements": {"summary": "Against measurements on dense films and bulk glasses of oxides and oxynitrides, this method's mean error, and its root-mean-square error in a change, were: density 1% low and 5% (45 cases); Young's modulus 18% low and 21% (29 cases); index 1% high and 3% (34 cases); dielectric constant κ 3% low and 37% (76 cases); Tauc gap 13% low and 23% (31 cases, and 1 with no value). Over amorphous materials of all sorts, they were 1% high and 2% for 50 bond lengths, and 1% high and 13% for 53 coordination numbers. No formation energy or thermal conductivity was compared.", "properties": {"density": {"bar": "met", "least_change_taken_as_resolved": "12%"}, "Young's modulus": {"bar": "missed, with an error in a change of 21% (23% among films), against a bar of 11% and 64% for predicting no change", "least_change_taken_as_resolved": "26%"}, "refractive index": {"bar": "missed, with an error in a change of 4.1% among films, against a bar of 3.5% and 19% for predicting no change", "least_change_taken_as_resolved": "7%"}, "dielectric constant κ": {"bar": "missed, with an error in a change of 37% (45% among films), against a bar of 15% and 90% for predicting no change", "least_change_taken_as_resolved": "57%"}, "Tauc gap": {"bar": "missed, with an error in a change of 23%, against a bar of 9% and 39% for predicting no change", "least_change_taken_as_resolved": "26%"}, "mean bond length": {"bar": "missed, with an error in a change of 2.7% among films, against a bar of 2% and 22% for predicting no change", "least_change_taken_as_resolved": "4%"}, "mean coordination number": {"bar": "missed, with an error in a change of 13% (15% among films), against a bar of 10% and 69% for predicting no change", "least_change_taken_as_resolved": "17%"}}}, "known_limit": "In the comparison with measurements, five of nine films with much La or Zr had a calculated κ of 1.6 to 1.8 times the measured one, though two of LaLuO₃ had a third too little. So a rise in κ that comes from adding either may not be real.", "atoms_in_the_cell": {"Hf": 9, "O": 66, "Y": 8, "Zr": 18}, "density_g_per_cm3": 6.113, "youngs_modulus_gpa": 119.999, "mean_coordination": 6.2, "mean_bond_length_angstrom": 2.153, "formation_energy_ev_per_atom": -3.712, "static_dielectric_constant": 19.077, "refractive_index": 2.065, "tauc_gap_ev": 5.495, "bulk_modulus_gpa": 108.945, "shear_modulus_gpa": 45.578, "electronic_dielectric_constant": 4.131, "hse06_gap_between_levels_at_gamma_ev": 5.472, "failures": [], "structure_from_the_learned_potential": {"cubic_cell_side_angstrom": 11.115, "positions_angstrom": {"Hf": [[8.513, 10.058, 0.774], [7.07, 3.051, 9.229], [10.746, 10.139, 5.572], [3.64, 2.496, 10.231], [10.793, 7.248, 11.046], [8.075, 10.566, 3.886], [8.422, 3.556, 5.946], [4.046, 5.445, 8.814], [0.126, 5.049, 5.714]], "O": [[7.027, 9.92, 7.77], [9.474, 11.073, 7.002], [1.453, 6.4, 6.441], [10.33, 8.54, 6.86], [4.638, 1.537, 0.598], [7.427, 9.293, 2.459], [9.561, 3.926, 1.826], [9.965, 0.383, 4.267], [6.65, 10.54, 5.331], [1.535, 9.789, 6.479], [9.885, 8.495, 1.285], [1.72, 2.519, 10.679], [7.197, 5.833, 3.067], [0.311, 2.237, 2.581], [10.068, 3.551, 4.762], [3.955, 7.838, 5.688], [5.169, 3.47, 8.822], [3.987, 7.003, 1.042], [9.113, 5.999, 10.847], [2.123, 7.321, 3.862], [6.68, 6.47, 0.626], [9.927, 10.883, 10.709], [2.444, 3.844, 2.083], [4.382, 3.07, 4.647], [7.692, 8.937, 10.365], [1.021, 0.62, 8.732], [2.8, 1.548, 6.378], [6.738, 4.449, 5.685], [8.446, 2.719, 7.705], [2.19, 11.048, 0.73], [7.699, 4.945, 9.015], [9.209, 9.056, 4.646], [6.967, 0.187, 0.279], [0.455, 6.081, 1.336], [4.186, 9.212, 2.969], [0.092, 6.286, 9.215], [0.818, 9.547, 3.973], [6.918, 7.694, 5.733], [7.979, 1.729, 5.12], [3.988, 0.927, 9.0], [1.789, 4.377, 4.83], [7.361, 3.196, 0.068], [5.518, 3.946, 1.792], [9.284, 5.366, 6.696], [5.733, 0.56, 2.804], [4.044, 5.076, 6.799], [10.918, 8.799, 9.601], [4.497, 5.784, 3.525], [2.25, 9.555, 9.237], [4.603, 9.591, 0.203], [7.087, 1.073, 8.951], [4.042, 10.325, 5.824], [10.267, 6.519, 4.659], [7.479, 3.116, 2.942], [2.697, 3.444, 8.45], [3.049, 0.449, 3.512], [1.433, 8.481, 0.419], [4.495, 9.464, 8.16], [8.474, 0.695, 2.211], [0.034, 3.909, 7.439], [5.488, 6.737, 9.06], [3.79, 4.543, 10.676], [10.517, 3.514, 9.957], [8.509, 7.396, 8.215], [2.76, 6.873, 9.244], [5.682, 1.704, 6.7]], "Y": [[5.848, 7.644, 2.357], [2.127, 2.472, 3.777], [5.793, 10.555, 9.648], [9.139, 9.539, 8.621], [4.934, 0.86, 4.754], [1.142, 7.931, 7.983], [0.433, 3.834, 0.976], [0.065, 7.678, 3.046]], "Zr": [[3.206, 8.228, 10.735], [8.83, 7.344, 6.054], [5.962, 4.351, 3.879], [9.775, 5.022, 8.799], [0.833, 10.469, 10.483], [7.552, 0.708, 6.968], [6.602, 1.767, 1.463], [0.843, 2.622, 8.799], [7.315, 6.886, 9.835], [2.939, 10.836, 7.655], [2.781, 9.233, 4.454], [7.821, 4.847, 1.384], [3.088, 6.073, 5.155], [9.557, 2.243, 3.233], [3.917, 10.921, 1.716], [5.575, 9.013, 6.482], [4.126, 2.956, 6.878], [3.876, 5.049, 1.526]]}}, "structure_relaxed_by_dft": {"cubic_cell_side_angstrom": 11.086, "positions_angstrom": {"Hf": [[8.473, 10.027, 0.794], [7.048, 3.033, 9.193], [10.702, 10.115, 5.547], [3.613, 2.478, 10.235], [10.746, 7.23, 10.99], [8.021, 10.618, 3.894], [8.4, 3.495, 5.893], [3.998, 5.432, 8.812], [0.115, 5.04, 5.654]], "O": [[7.013, 9.859, 7.772], [9.45, 11.05, 6.989], [1.429, 6.376, 6.414], [10.308, 8.509, 6.837], [4.627, 1.561, 0.646], [7.399, 9.302, 2.469], [9.564, 3.921, 1.784], [9.952, 0.41, 4.252], [6.618, 10.492, 5.357], [1.534, 9.765, 6.442], [9.815, 8.445, 1.273], [1.681, 2.423, 10.634], [7.205, 5.837, 3.052], [0.355, 2.214, 2.515], [10.062, 3.503, 4.723], [3.901, 7.826, 5.726], [5.139, 3.465, 8.825], [3.942, 7.003, 1.061], [9.064, 5.991, 10.806], [2.14, 7.318, 3.835], [6.622, 6.437, 0.601], [9.906, 10.861, 10.713], [2.46, 3.825, 2.051], [4.38, 3.073, 4.634], [7.666, 8.916, 10.334], [1.006, 0.595, 8.671], [2.795, 1.555, 6.352], [6.709, 4.395, 5.69], [8.414, 2.7, 7.665], [2.265, 10.955, 0.725], [7.666, 4.922, 8.979], [9.124, 9.081, 4.67], [6.915, 0.176, 0.309], [0.477, 6.059, 1.289], [4.218, 9.191, 3.012], [0.08, 6.282, 9.162], [0.8, 9.528, 3.948], [6.867, 7.641, 5.712], [7.913, 1.661, 5.086], [3.979, 0.931, 8.994], [1.785, 4.385, 4.771], [7.359, 3.175, 0.059], [5.538, 3.944, 1.784], [9.239, 5.331, 6.619], [5.797, 0.564, 2.858], [4.005, 5.068, 6.798], [10.905, 8.791, 9.576], [4.503, 5.78, 3.525], [2.242, 9.538, 9.234], [4.645, 9.528, 0.249], [7.093, 1.046, 8.96], [4.036, 10.309, 5.845], [10.246, 6.524, 4.603], [7.496, 3.131, 2.955], [2.672, 3.44, 8.449], [3.064, 0.436, 3.516], [1.378, 8.468, 0.462], [4.464, 9.425, 8.173], [8.478, 0.71, 2.178], [0.02, 3.894, 7.373], [5.462, 6.718, 9.001], [3.745, 4.524, 10.662], [10.486, 3.523, 9.897], [8.509, 7.348, 8.184], [2.729, 6.868, 9.266], [5.676, 1.709, 6.727]], "Y": [[5.845, 7.647, 2.35], [2.136, 2.47, 3.753], [5.79, 10.499, 9.64], [9.126, 9.509, 8.602], [4.928, 0.87, 4.78], [1.147, 7.911, 7.948], [0.462, 3.825, 0.928], [0.105, 7.662, 2.978]], "Zr": [[3.165, 8.24, 10.743], [8.795, 7.329, 6.006], [5.969, 4.351, 3.869], [9.732, 5.025, 8.725], [0.834, 10.478, 10.468], [7.522, 0.678, 6.972], [6.6, 1.785, 1.471], [0.816, 2.604, 8.738], [7.279, 6.872, 9.789], [2.927, 10.813, 7.653], [2.761, 9.234, 4.47], [7.809, 4.849, 1.36], [3.077, 6.066, 5.139], [9.58, 2.245, 3.162], [3.973, 10.877, 1.739], [5.544, 8.963, 6.492], [4.114, 2.966, 6.873], [3.881, 5.054, 1.533]]}}, "run_times": ["melt and quench on the learned potential PET-MAD-S 1.6 (with VASP's single points, to correct its pressure), 6 runs (96 to 101 atoms): 5,126 to 9,340 s each on 4 vCPUs (AMD EPYC, Intel Xeon).", "r²SCAN+rVV10 relaxation in VASP, 6 runs (96 to 101 atoms): 280 to 590 s each on 16 vCPUs (AMD EPYC, Intel Xeon).", "r²SCAN response to a field in VASP, 4 runs (96 to 101 atoms): 1,079 to 2,159 s each on 16 vCPUs (AMD EPYC, Intel Xeon).", "r²SCAN+rVV10 force constants in VASP, 4 runs (96 to 101 atoms): 342 to 514 s each on 16 vCPUs (AMD EPYC, Intel Xeon).", "r²SCAN+rVV10 elastic constants in VASP, 6 runs (96 to 101 atoms): 674 to 1,317 s each on 16 vCPUs (AMD EPYC, Intel Xeon).", "HSE06 levels in VASP, 4 runs (96 to 101 atoms): 209 to 471 s each on 16 vCPUs (AMD EPYC, Intel Xeon).", "r²SCAN optical spectrum in VASP, 4 runs (96 to 101 atoms): 516 to 1,154 s each on 16 vCPUs (AMD EPYC, Intel Xeon)."]}